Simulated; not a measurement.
{"material": "amorphous SiO₂/largely crystalline HfO₂ with an oxide layer of In, at 10.9×10¹⁴ cations/cm²", "family": "thinner and thicker dipole layers between amorphous silica and largely crystalline hafnia", "design": {"dopant": "In", "codopant": null, "share": 50, "cations": 12}, "added_cations_1e14_per_cm2": {"In": 10.88}, "method": "Learned potentials made this structure. NEP89 quenched the two films, and PET-MAD relaxed them, and then, with every mass set to 25 u, melted the middle of the stack at 5000 K, held it at 3200 K for 4.5 ps, cooled it to 1400 K in 9 ps and then to 100 K, and relaxed it. r²SCAN at 500 eV (PAW, Γ point, dipole correction) then relaxed it for up to 12 steps, towards 0.12 eV/Å. Atoms tagged 0 stayed where the potentials put them, and those tagged 2 moved as one body. The undoped stacks' and crystalline oxides' values were calculated beforehand in the DFT code, with the same PAW files. A threshold shift is the vacuum step of a blank, which is the same stack with a layer of HfO₂, less this stack's. The blank's layer has as many cations as this one. What HSE06 adds to the blank is taken from a blank with eight. No cell was tested for whether bonds still join the silica to the hafnia.", "check_against_measurements": "At this dose the method failed its check. With La, Al and Y, mean shifts from the blank were 0.37 V off, where predicting no shift gives 0.29, though the three came out in the measured order. From the stack with no layer, which wasn't the check's zero, they were 0.20 V off. The measured values were interpolated or scaled from other doses, and the other elements and quantities are unchecked at this one. No measured shift was compared for In.", "limits": "There is no silicon channel, gate metal or fixed charge, and the layer was put at the interface by hand. The potentials have no explicit long-range electrostatics. PET-MAD's energies favour large dipoles more than r²SCAN's do, so it probably exaggerates differences between layers. The slab's free faces can set its gap. The melt's height is fixed by an assumed volume for each oxide, which the added thickness mostly repeats.", "note": "This is one small glass. Its step scatters from glass to glass by 0.6 to 1.2 V, depending on the layer, so only the mean of many is a prediction. A state's shares are as the DFT code divides it among the atoms, and another division would give other shares.", "zero_of_the_shifts": "The blank only adds HfO₂ to HfO₂, which should shift nothing, yet its vacuum step lies 0.41 ± 0.05 V from that of the stack with no layer, for an unknown cause. So the zero of these shifts is unsure by about that much, and those from the blank were mostly more negative than the measured ones. This layer's mean shift is negative from the blank and positive from the stack with no layer, so the calculation doesn't show which way it moves a threshold.", "threshold_shift_of_all_cells_V": {"mean": -0.212, "standard_error": 0.07, "cells": 126, "mean_from_the_stack_with_no_layer": 0.197}, "r2SCAN": {"vacuum_step_hafnia_less_silica_eV": -1.069, "slab_gap_eV": 2.427, "highest_filled_state_shares": {"Si": 0.0, "O": 0.93, "Hf": 0.01, "In": 0.06}, "lowest_empty_state_shares": {"Si": 0.02, "O": 0.56, "Hf": 0.02, "In": 0.4}, "threshold_shift_V": -0.36, "largest_force_left_eV_per_angstrom": 0.073, "dopants": {"In": {"effective_coordination_number": 4.89, "oxygen_bond_angstrom": 2.127, "share_of_its_oxygens_on_Si": 0.35, "share_of_its_oxygens_on_Hf": 0.42}}, "Si_O_Si_bridges": 43, "oxygens_on_one_Si": 10, "O_O_bonds": 0}, "structure_from_the_learned_potentials": {"cell_angstrom": [10.5, 10.5, 30.0], "elements": "Si Si O O O Si O Si Si O O Si O O Si O O O O O O Si O O Si Si Si Si O O O Si O O O O Si O Si O O O O O Si O O O Si O O Si O Si O O Si O O O Si O Si O O O O O Si O Si O O O O Hf O Hf O Hf O O Hf O Hf Hf O O Hf O O O Hf O Hf O Hf O O O Hf O Hf O Hf Hf O Hf O O O O O O O O O O O O Hf O O O O Hf Hf O O Hf O O O Hf Hf Hf O Hf O O Hf O O O In O In In In O In O O O In O O O In O O In In O In O O O O In O In O O", "tags": "011011000100011110110110101111011001110111111100100100111010000011000100212111112222122221121212211111221112212111212121221212121222212221112211111111111111111111111111111111", "positions_angstrom": [[5.265, 9.789, 6.108], [7.56, 5.771, 9.158], [0.98, 5.203, 13.056], [4.364, 3.748, 6.513], [8.716, 5.419, 10.253], [8.889, 7.885, 16.074], [2.082, 4.79, 7.164], [4.171, 7.804, 8.121], [0.012, 1.104, 6.835], [3.569, 9.646, 11.747], [4.382, 6.175, 7.841], [0.307, 8.926, 5.844], [2.952, 1.602, 7.318], [7.17, 1.811, 12.558], [8.829, 8.997, 11.15], [9.384, 3.662, 13.826], [6.902, 5.67, 12.623], [5.263, 8.869, 7.486], [10.192, 3.653, 11.317], [9.999, 9.18, 12.298], [6.665, 4.502, 8.634], [3.832, 8.093, 11.338], [1.784, 2.928, 9.06], [0.81, 10.486, 5.947], [10.162, 9.642, 13.858], [8.231, 9.89, 6.08], [1.983, 5.676, 11.846], [6.631, 6.913, 11.669], [3.152, 4.55, 11.779], [1.238, 2.55, 13.075], [0.596, 0.721, 8.333], [7.094, 1.124, 11.114], [8.964, 6.297, 16.399], [3.448, 6.298, 5.472], [4.139, 8.991, 5.182], [8.154, 10.434, 10.869], [3.976, 0.548, 11.026], [7.41, 2.287, 9.988], [2.056, 1.378, 8.651], [2.644, 7.157, 11.963], [9.292, 8.346, 9.704], [7.481, 8.442, 15.483], [6.541, 6.667, 10.044], [4.973, 3.505, 13.525], [10.216, 4.817, 10.199], [5.58, 0.53, 10.764], [1.498, 8.148, 5.052], [10.365, 4.466, 8.64], [0.203, 3.733, 12.872], [6.758, 9.815, 5.422], [2.825, 8.132, 7.263], [6.181, 3.218, 9.503], [8.307, 6.558, 7.933], [2.994, 7.885, 5.655], [3.942, 8.009, 9.709], [2.976, 0.611, 9.732], [4.251, 3.389, 12.064], [8.932, 0.849, 6.472], [1.283, 9.862, 14.183], [9.318, 9.075, 5.154], [3.603, 5.219, 6.733], [0.397, 2.699, 6.725], [4.455, 2.186, 7.12], [5.073, 0.924, 6.283], [5.355, 3.62, 10.859], [1.008, 5.755, 10.538], [5.297, 2.321, 8.519], [10.45, 8.149, 7.262], [1.056, 3.74, 7.833], [5.197, 7.595, 12.049], [9.045, 8.014, 8.091], [8.076, 9.159, 7.513], [2.054, 5.686, 24.888], [5.535, 9.864, 21.246], [9.049, 5.686, 24.884], [9.057, 8.591, 19.619], [0.233, 10.041, 19.344], [3.786, 6.112, 20.851], [1.903, 9.615, 17.344], [7.297, 0.834, 20.834], [9.042, 2.876, 24.944], [2.048, 0.435, 24.894], [0.3, 1.727, 24.522], [0.304, 0.474, 22.938], [9.018, 3.377, 19.456], [9.056, 9.564, 23.424], [9.054, 0.437, 24.896], [0.3, 3.2, 23.136], [3.801, 6.975, 24.52], [7.263, 2.287, 19.304], [5.538, 7.129, 21.064], [5.551, 8.125, 24.947], [7.294, 6.01, 20.794], [5.547, 0.435, 24.88], [2.048, 8.686, 19.534], [7.309, 0.468, 22.938], [2.052, 4.313, 23.417], [8.981, 4.574, 21.187], [2.05, 4.63, 21.226], [3.816, 10.09, 19.204], [5.52, 3.368, 19.525], [0.337, 7.516, 19.263], [9.047, 4.311, 23.418], [7.287, 5.722, 22.938], [0.321, 6.084, 20.836], [3.784, 0.834, 20.815], [3.663, 1.86, 11.944], [5.544, 4.315, 23.421], [2.054, 2.877, 24.945], [9.067, 7.122, 21.073], [2.051, 8.127, 24.946], [0.251, 4.793, 19.288], [2.051, 7.192, 21.058], [3.755, 2.286, 19.281], [7.306, 8.446, 23.135], [9.076, 1.907, 20.987], [5.547, 5.683, 24.899], [9.051, 9.847, 21.285], [3.789, 0.466, 22.933], [2.052, 3.976, 17.506], [5.552, 9.557, 23.417], [5.544, 2.876, 24.945], [2.07, 9.852, 21.214], [3.802, 8.442, 23.127], [10.056, 8.296, 14.952], [3.796, 1.726, 24.514], [2.056, 3.427, 19.528], [3.798, 3.19, 23.119], [5.588, 4.59, 21.219], [7.301, 6.975, 24.522], [0.304, 8.446, 23.125], [0.306, 5.723, 22.933], [7.294, 3.196, 23.125], [0.293, 0.842, 20.886], [0.304, 6.979, 24.516], [2.053, 9.563, 23.419], [3.806, 5.719, 22.936], [5.557, 8.615, 19.598], [2.021, 1.913, 21.058], [9.14, 3.837, 17.34], [7.297, 1.729, 24.516], [9.056, 8.125, 24.948], [5.355, 3.64, 17.375], [7.265, 4.795, 19.126], [0.306, 5.154, 17.12], [9.113, 8.777, 17.433], [1.868, 1.369, 14.519], [1.826, 8.319, 15.62], [7.359, 10.179, 17.147], [3.811, 8.871, 15.346], [4.001, 10.374, 16.972], [1.911, 6.434, 16.469], [7.342, 10.007, 19.316], [3.455, 1.536, 15.729], [0.305, 0.625, 17.527], [0.348, 2.204, 19.151], [5.836, 0.726, 16.325], [7.31, 7.494, 19.33], [5.524, 7.878, 15.689], [7.779, 8.028, 11.893], [3.762, 7.543, 19.245], [7.255, 3.77, 13.14], [9.072, 2.217, 15.43], [8.81, 1.089, 17.192], [7.247, 4.818, 16.903], [9.273, 0.351, 14.338], [5.526, 1.89, 21.039], [3.836, 4.85, 19.288], [0.587, 1.968, 16.006], [3.699, 5.197, 17.172], [5.607, 8.9, 17.548], [5.274, 2.526, 15.498], [7.209, 3.368, 15.257], [5.458, 5.953, 16.282]]}, "structure_after_r2SCAN": {"cell_angstrom": [10.5, 10.5, 30.0], "elements": "Si Si O O O Si O Si Si O O Si O O Si O O O O O O Si O O Si Si Si Si O O O Si O O O O Si O Si O O O O O Si O O O Si O O Si O Si O O Si O O O Si O Si O O O O O Si O Si O O O O Hf O Hf O Hf O O Hf O Hf Hf O O Hf O O O Hf O Hf O Hf O O O Hf O Hf O Hf Hf O Hf O O O O O O O O O O O O Hf O O O O Hf Hf O O Hf O O O Hf Hf Hf O Hf O O Hf O O O In O In In In O In O O O In O O O In O O In In O In O O O O In O In O O", "tags": "011011000100011110110110101111011001110111111100100100111010000011000100212111112222122221121212211111221112212111212121221212121222212221112211111111111111111111111111111111", "positions_angstrom": [[5.265, 9.789, 6.108], [7.541, 5.783, 9.143], [1.002, 5.153, 12.999], [4.364, 3.748, 6.513], [8.689, 5.449, 10.248], [8.861, 7.646, 15.668], [2.082, 4.79, 7.164], [4.171, 7.804, 8.121], [0.012, 1.104, 6.835], [3.588, 9.648, 11.735], [4.382, 6.175, 7.841], [0.307, 8.926, 5.844], [2.952, 1.602, 7.318], [7.132, 1.785, 12.481], [8.817, 8.991, 11.061], [9.398, 3.607, 13.695], [6.926, 5.696, 12.579], [5.263, 8.869, 7.486], [10.177, 3.662, 11.226], [10.067, 9.104, 12.084], [6.665, 4.502, 8.634], [3.824, 8.089, 11.342], [1.793, 2.928, 9.057], [0.81, 10.486, 5.947], [10.165, 9.508, 13.654], [8.231, 9.89, 6.08], [1.972, 5.678, 11.788], [6.625, 6.938, 11.628], [3.137, 4.557, 11.625], [1.269, 2.516, 12.855], [0.596, 0.721, 8.333], [7.095, 1.094, 11.038], [8.947, 6.066, 15.99], [3.448, 6.298, 5.472], [4.139, 8.991, 5.182], [8.179, 10.439, 10.775], [3.998, 0.524, 10.969], [7.424, 2.281, 9.944], [2.056, 1.378, 8.651], [2.638, 7.151, 11.974], [9.297, 8.306, 9.669], [7.479, 8.184, 15.02], [6.51, 6.685, 10.01], [4.917, 3.544, 13.425], [10.193, 4.864, 10.17], [5.594, 0.483, 10.681], [1.498, 8.148, 5.052], [10.365, 4.466, 8.64], [0.218, 3.692, 12.762], [6.758, 9.815, 5.422], [2.825, 8.132, 7.263], [6.197, 3.214, 9.476], [8.307, 6.558, 7.933], [2.994, 7.885, 5.655], [3.94, 8.0, 9.714], [2.982, 0.578, 9.698], [4.226, 3.404, 11.971], [8.932, 0.849, 6.472], [1.266, 9.753, 13.966], [9.318, 9.075, 5.154], [3.603, 5.219, 6.733], [0.397, 2.699, 6.725], [4.455, 2.186, 7.12], [5.073, 0.924, 6.283], [5.39, 3.641, 10.828], [0.964, 5.822, 10.517], [5.297, 2.321, 8.519], [10.45, 8.149, 7.262], [1.056, 3.74, 7.833], [5.184, 7.578, 12.067], [9.045, 8.014, 8.091], [8.076, 9.159, 7.513], [2.01, 5.527, 24.446], [5.494, 9.684, 20.805], [9.006, 5.527, 24.442], [9.014, 8.397, 19.196], [0.2, 9.838, 18.922], [3.742, 5.937, 20.412], [1.888, 9.366, 16.959], [7.253, 0.646, 20.391], [8.999, 2.717, 24.502], [2.004, 0.276, 24.452], [0.257, 1.568, 24.08], [0.26, 0.315, 22.496], [8.987, 3.169, 19.037], [9.012, 9.406, 22.982], [9.01, 0.278, 24.453], [0.256, 3.041, 22.693], [3.758, 6.816, 24.078], [7.216, 2.103, 18.886], [5.495, 6.958, 20.621], [5.507, 7.966, 24.505], [7.255, 5.836, 20.367], [5.503, 0.276, 24.438], [2.006, 8.484, 19.101], [7.265, 0.309, 22.496], [2.008, 4.154, 22.974], [8.948, 4.398, 20.752], [2.007, 4.457, 20.791], [3.812, 9.9, 18.758], [5.475, 3.18, 19.121], [0.294, 7.319, 18.828], [9.003, 4.152, 22.976], [7.244, 5.563, 22.496], [0.278, 5.896, 20.392], [3.752, 0.646, 20.378], [3.692, 1.854, 11.858], [5.5, 4.156, 22.978], [2.01, 2.718, 24.502], [9.028, 6.945, 20.645], [2.008, 7.969, 24.504], [0.221, 4.601, 18.848], [2.006, 7.014, 20.62], [3.721, 2.09, 18.862], [7.262, 8.287, 22.693], [9.041, 1.718, 20.551], [5.503, 5.524, 24.456], [9.003, 9.673, 20.844], [3.746, 0.307, 22.49], [2.039, 3.753, 17.08], [5.508, 9.398, 22.975], [5.5, 2.717, 24.502], [2.04, 9.676, 20.769], [3.759, 8.283, 22.685], [10.075, 8.089, 14.614], [3.752, 1.567, 24.072], [2.026, 3.231, 19.108], [3.755, 3.031, 22.677], [5.545, 4.425, 20.791], [7.257, 6.816, 24.08], [0.26, 8.287, 22.683], [0.262, 5.564, 22.491], [7.25, 3.037, 22.683], [0.263, 0.656, 20.451], [0.26, 6.82, 24.074], [2.009, 9.404, 22.976], [3.762, 5.56, 22.494], [5.522, 8.421, 19.153], [1.986, 1.734, 20.636], [9.112, 3.623, 16.948], [7.253, 1.57, 24.074], [9.013, 7.966, 24.505], [5.316, 3.459, 17.012], [7.235, 4.612, 18.71], [0.293, 4.905, 16.68], [9.049, 8.543, 17.022], [1.898, 1.241, 14.212], [1.829, 8.084, 15.246], [7.357, 9.958, 16.695], [3.785, 8.655, 14.918], [4.01, 10.123, 16.556], [1.893, 6.196, 16.042], [7.284, 9.812, 18.875], [3.444, 1.344, 15.458], [0.306, 0.408, 17.122], [0.328, 2.007, 18.733], [5.851, 0.46, 15.809], [7.275, 7.294, 18.895], [5.512, 7.663, 15.194], [7.736, 8.082, 11.832], [3.719, 7.348, 18.799], [7.256, 3.764, 12.974], [9.024, 2.06, 15.188], [8.798, 0.872, 16.904], [7.213, 4.681, 16.55], [9.197, 0.152, 14.138], [5.485, 1.71, 20.623], [3.789, 4.664, 18.863], [0.559, 1.794, 15.654], [3.668, 5.006, 16.748], [5.598, 8.663, 17.09], [5.267, 2.318, 15.2], [7.183, 3.199, 14.999], [5.436, 5.776, 15.9]]}, "run_times": ["melt and quench of 2 cells with the learned potential PET-MAD, 64 runs (174 atoms): 3,226 to 5,689 s each on 4 vCPUs (AMD EPYC, Intel Xeon).", "r²SCAN relaxation, 127 runs (174 atoms): 132 to 1,174 s each on 16 vCPUs (AMD EPYC, Intel Xeon).", "HSE06 single point, 4 runs (174 atoms): 539 to 1,012 s each on 16 vCPUs (AMD EPYC, Intel Xeon)."]}